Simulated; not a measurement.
{"formula": "RbSrCl3", "space_group": "Pnma", "property": "large polarons", "method": {"name": "r²SCAN+rVV10, by Fröhlich's model and Feynman's solution of it, from the band masses, the Born charges and the vibrations at Γ, with the response to a field in r²SCAN", "program": "dft", "known_error": "In our tests on six simple semiconductors and halides, the electrons' coupling lay within 20% of the value that follows from measurements in five (listed by Devreese, arXiv:cond-mat/0004497) and was half of it in CuCl (whose measured phonon we took from memory), and holes, edges of d or f bands and compounds of Pb, Bi or Po weren't tested."}, "notes": ["Masses are in electron masses, at the polar phonons' energy from each band edge, and α is the Fröhlich coupling. The model leaves out short-range forces, which can trap a carrier whatever its α.", "Here k is in the reciprocal vectors of the cell that is given.", "The remaining notes are on the crystal's structure and ground state.", "The gap of a halide in r²SCAN+rVV10 is typically 25 to 35% too narrow, by our tests."], "structure": {"cell": {"a": 7.98, "b": 10.88, "c": 7.514}, "sites": [["Rb", "4c", 0.0733, 0.25, 0.4746], ["Sr", "4a", 0, 0, 0], ["Cl", "4c", 0.4646, 0.25, 0.6088], ["Cl", "8d", 0.1981, 0.5558, 0.6918]], "relaxed_in": "r²SCAN+rVV10", "starting_structure": "a calculated one from the Materials Cloud three-dimensional crystals database, as copied in the data set Massive Atomic Diversity"}, "values": {"electron_frohlich_coupling": 4.34, "electron_polaron_binding_meV": 96, "electron_polaron_mass_m_e": 1.2, "hole_frohlich_coupling": null, "hole_polaron_binding_meV": null, "hole_polaron_mass_m_e": null, "mean_longitudinal_polar_phonon_meV": 21}, "ground_state": {"method": "r²SCAN+rVV10", "program": "dft", "energy_above_hull_meV_per_atom": 33, "magnetic_order": "none"}, "notes_on_the_results": {"notes": ["ε∞ is 2.46 and ε₀ is 6.53, and 1/ε∞ − 1/ε₀, as a mean over directions, is 0.253. The longitudinal polar modes that screen most lie between 9 and 32 meV. One mean stands for them only roughly.", "Electrons, at Γ: the conductivity mass is 0.42, and α uses ⟨√m⟩² = 0.42. Summed over the polar modes, α is 4.34, and with a mean phonon of 21 meV the length √(ħ/2mω) is 21.0 Å. The polaron is bound by 95.6 meV, and its mass is 1.2.", "Holes, at Γ: the conductivity mass is 2.7, and α uses ⟨√m⟩² = 3.2, over 3 bands. Summed over the polar modes, α is 11.88, and with a mean phonon of 21 meV the length √(ħ/2mω) is 7.5 Å. The polaron is bound by 372 meV, and its mass is 2800. With the band's anisotropy, the coupling is taken to add to the polaron's mass as α = 15.88 would in a round band. The bands' mixing, which is left out, would make the polaron heavier. By direction and band, the masses run from about 0.63 to 13 or more, so one mass stands for them only roughly. The polaron's binding and mass are unsure, since so strongly coupled a carrier may well trap itself and hop, which a large polaron's model doesn't describe. None of these numbers for the holes counts as a value, since in r²SCAN+rVV10 another valley at a point near k = (0.28, 0.33, 0), or a flat stretch of the band, lies within 0.05 eV of their edge, and the model leaves that out."]}, "run_times": {"this_property": ["r²SCAN+rVV10 finite-difference Γ-point phonons with their ground state (20 atoms, 3×3×3 k-mesh): 3.5 min on 16 vCPUs (AMD EPYC).", "r²SCAN DFPT permittivity and Born charges with their ground state (20 atoms, 3×3×3 k-mesh, further k-points of its own for the field's response): 17 s on 16 vCPUs (AMD EPYC).", "r²SCAN+rVV10 single point with band energies, 4 runs (20 atoms, 3×3×3 k-mesh): from 10 s (bands at 16 k-points) to 15 s (bands at 30 k-points) on 16 vCPUs (AMD EPYC), summing to 50 s.", "Together these used 74 vCPU-minutes."]}}